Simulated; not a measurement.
{"formula": "Rb2Y2HfSe6", "space_group": "C2/m", "property": "band gap", "method": {"name": "HSE06, without phonons or spin–orbit coupling, but for the values that name the coupling", "program": "dft", "known_error": "In our tests on 150 semiconductors to which it gave 1 to 4 eV, HSE06 missed the measured gap by 0.3 eV on average, and was up to about 1 eV too narrow in ionic ones."}, "notes": ["The change that spin–orbit coupling makes to the gap is from HSE06 made self-consistent with it.", "In our tests on 16 gaps under 4 eV, HSE06 with the coupling was 0.2 eV narrower than measured on average, and it can be 1 eV narrower in an ionic crystal.", "Coordinates of k are in the reciprocal axes of the conventional cell."], "structure": {"cell": {"a": 7.023, "b": 12.097, "c": 8.408, "beta": 106.8}, "sites": [["Rb", "4g", 0, 0.1716, 0], ["Y", "4h", 0, 0.3331, 0.5], ["Hf", "2c", 0, 0, 0.5], ["Se", "4i", 0.2492, 0, 0.3086], ["Se", "8j", 0.2256, 0.1571, 0.6928]], "relaxed_in": "r²SCAN+rVV10", "starting_structure": "a calculated one from the Alexandria database"}, "values": {"band_gap_eV": 2.4, "gap_type": "indirect", "valence_top_at": "Γ", "conduction_bottom_at": "zone-boundary point k = (0, 1, 0)", "least_direct_gap_eV": 2.93, "least_direct_gap_at": "zone-boundary point k = (0, 1, 0)", "band_gap_with_spin_orbit_eV": 2.23, "least_direct_gap_with_spin_orbit_eV": 2.91}, "ground_state": {"method": "r²SCAN+rVV10", "program": "dft", "energy_above_hull_meV_per_atom": 3, "band_gap_eV": 1.93, "band_gap_with_spin_orbit_eV": 1.78, "magnetic_order": "none"}, "run_times": {"this_property": ["HSE06 single point with band energies (11 atoms, 30 k-points, bands at 5 k-points): 39 s on 16 vCPUs (Intel Xeon).", "HSE06 single point (11 atoms, 12 k-points): 17 s on 16 vCPUs (Intel Xeon).", "HSE06+SOC single point (11 atoms, 12 k-points): 95 s on 16 vCPUs (Intel Xeon).", "Together these used 40 vCPU-minutes."]}}